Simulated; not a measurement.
{"formula": "Ti3Ru2Au", "space_group": "P4/mmm", "property": "orbital make-up of the electronic states", "method": {"name": "r²SCAN, with Löwdin's projections of the states", "program": "our DFT code", "known_error": "In our tests on 61 crystals, our DFT code and VASP agreed within 0.05 eV on a centre and 1 point on a share nine times in ten, but another choice of orbitals often changes a share by 10 to 60% of itself, and typically moves a centre by 0.1 eV, or by 0.3 for an early metal's d and 0.7 for a metal's p."}, "notes": ["Our DFT code projects the states on free atoms' orbitals, made orthogonal by Löwdin's method, and our own script averages over energy, so counts and shares are approximate.", "A shell's centre is the mean energy of the middle 80% of its filled states, over all its element's atoms, and its marks are the means around their 10% and 90% points. Its count includes its share of the bonds, so a formally empty shell has one too.", "Energies are from the Fermi level, and states are counted down to −12 eV, or −17 for Ti 3d. A shell may have gaps between its marks, so its centre is a mean and needn't be a level. Weight in a distant band can pull a mark far out, and the centre too.", "Densities of states are of both spins, and are converged to about 5%, except beside narrow peaks and in dips. Those at the Fermi level are averaged over about 0.1 eV, so beside a steep edge they take in its tail.", "The rest of the states lies in shells that aren't named, such as most elements' outer s, or in no orbital, as between the atoms. Most metals' empty p shells aren't projected on, so their neighbours' counts and shares take in part of that weight.", "These states are calculated without spin–orbit coupling, which would split Au 5d."], "structure": {"cell": {"a": 3.054, "c": 9.851}, "sites": [["Ti", "1a", 0, 0, 0], ["Ti", "2g", 0, 0, 0.3114], ["Ru", "2h", 0.5, 0.5, 0.1576], ["Au", "1d", 0.5, 0.5, 0.5]], "relaxed_in": "r²SCAN", "starting_structure": "a calculated one from the Alexandria database"}, "values": {"filled_shells": {"Ti 3d": {"electrons_per_atom": 2.8, "centre_eV": -2.46, "lower_mark_eV": -4.9, "upper_mark_eV": -0.3}, "Ru 4d": {"electrons_per_atom": 7.4, "centre_eV": -3.09, "lower_mark_eV": -4.6, "upper_mark_eV": -1.6}, "Au 5d": {"electrons_per_atom": 9.6, "centre_eV": -5.3, "lower_mark_eV": -6.3, "upper_mark_eV": -3.5}}, "states_at_the_fermi_level_per_eV_per_atom": 0.71, "mean_states_per_eV_per_atom_in_ranges_from_the_fermi_level": {"−1.5 to 0 eV": 0.53, "−0.3 to 0 eV": 0.7, "0 to 0.3 eV": 0.74, "0 to 1.5 eV": 1.37}, "shares_at_the_fermi_level_percent": {"Ti 3d": 69, "Ru 4d": 11, "Au 5d": 4, "the rest": 16}, "states_at_the_fermi_level_per_eV_per_atom_of_its_element": {"Ti 3d": 0.98, "Ru 4d": 0.23, "Au 5d": 0.18}}, "ground_state": {"method": "r²SCAN", "program": "our DFT code", "energy_above_hull_meV_per_atom": 77, "magnetic_order": "none"}, "notes_on_the_results": {"notes": ["Within 1.5 eV of the Fermi level the density of states, per eV and atom and averaged over about 0.1 eV, is highest (2.49) at +1.00 eV. Within 1.5 eV of the Fermi level it is lowest (0.37) at −0.90 eV."]}, "run_times": {"this_property": ["Our DFT code, r²SCAN single point with density of states (6 atoms, 576 k-points, 3,087-point k-mesh for the density of states): 29 s on 4 vCPUs (AMD EPYC)."]}}